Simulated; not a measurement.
{"fragment": "SiCl4", "formula": "SiCl4", "covered_by": "iPr-amd*, 2 in the cell, or 1.3 a nm²", "abbreviations": {"iPr-amd": "N,N'-diisopropylacetamidinate, C8H17N2"}, "face": "CoSi₂(111)", "about": "Part of a network of reactions for the thermal atomic layer deposition of CoSi2 on itself. The slab was cut from the crystal at rev-vdW-DF2's lattice (a = 5.349 Å), and is 10.7 Å thick, with its lowest 50% of atoms held and Si outermost. In rev-vdW-DF2 it had the lowest surface energy of 18 endings of 9 low-index faces that aren't polar, each in its smallest cell, at chemical potentials midway between those of the film's equilibria with its two neighbouring solids. In rev-vdW-DF2's tests of this slab with Cl, CO and an adatom, a finer k-mesh than the energies' moved an energy of adsorption by up to 0.02 eV (1.6%), a wider cell (where the site was the same) by 0.01 eV (1.2%), and more held layers by 0.09 eV (7.5%), where the percentages are of those energies' mean size.", "method": "Plane-wave PAW DFT in our DFT code. rev-vdW-DF2 made the structures and vibrations, from starts that learned potentials proposed, and r²SCAN+rVV10, optB88-vdW and RPBE are single points on those structures. optB88-vdW is close kin to rev-vdW-DF2, so their agreement shows little. RPBE has no dispersion, so it binds large fragments too weakly, to the slab and to each other. A star marks what is adsorbed. Energies are electronic, with no zero-point energy unless they say so. PET-MAD ran with D3 dispersion. The slab is Co48Si96, with its lowest 72 atoms held, in a cell of 1.49 nm² by 30 Å, with a dipole correction. Its k-mesh is 2×2 shifted for structures and 3×3 shifted for energies, which are extrapolated from a Gaussian smearing of 0.2 eV. Each energy had a search for lower electronic states. rev-vdW-DF2's also tested for a magnet, and the other methods have spin only where it found one. In a bond or a structure the slab's atoms are marked (s) and the layer's (l), and z is from the slab's highest atom under the layer alone. Atoms count as bonded within 1.22 times the sum of their covalent radii plus 0.1 Å, and hollows of different stacking aren't told apart. Wavenumbers are with the slab held still, so by the reduced mass the stretch of a bond to one of its atoms is too low, by up to about half where that atom is much the lighter. The layer is held still too, so the stretch of a heavy atom's bond to one of its light atoms can be several times too low. The layer's copies are spectators, and whatever the equation names is added to them. Every structure has that same count, which stay whole on the slab but are arranged anew, and its energy is taken against the layer alone, as its own search arranged it, which needn't be the lowest way. What is added can squeeze the spectators into the rest of a small cell, which can cost more than on a wide face at this coverage. Only a metal atom that is added, bare or in a complex, may bond to spectators, and not if one of its ligands is their like. Any other bond to one counts as another species, and so as another step. Whether such a layer would form, or last at a process's temperature, isn't tested here.", "the_layer_alone_in_rev-vdW-DF2": {"copies_by_their_bonds": {"N to 1 Co; N to 1 Si": 2}}, "known_errors": ["Against 9 binding energies of H, O and small molecules on Ru, Rh and Ir, derived from measurements, the mean absolute error was 0.33 eV (29% of the mean size) in rev-vdW-DF2, 0.49 (43%) in r²SCAN+rVV10, 0.33 (29%) in optB88-vdW and 0.29 (25%) in RPBE. In rev-vdW-DF2, all of them were too strong. RPBE's error is mostly that of NH₃ and two alkanes, which it binds too weakly or not at all. In rev-vdW-DF2, 7 differences between them of over 0.2 eV (0.61 on average) were 25% off, and 100% had the right sign. So rev-vdW-DF2 missed our pass mark (0.2 eV and 25%, with differences under 50% off and 85% right in sign). Trends between faces are barely tested. No measured case had a halogen, a precursor or a large ligand, or was on Mo or a compound.", "That check is of clean faces. Among spectators only two values were checked, water's binding among O on Ru and CO's barrier to burning among O on Rh (with 0.44 of a layer, against the measured 0.5), and the mean absolute error was 0.18 eV (20% of the mean size) in rev-vdW-DF2, 0.33 (37%) in r²SCAN+rVV10, 0.18 (21%) in optB88-vdW and 0.27 (30%) in RPBE. These are too few for a pass.", "A lower arrangement may exist. A fragment that is no step's reactant has seldom had such a start.", "Of 161 random states and tops on covered faces, a search twice as long from another seed found one lower by over 0.1 eV for 29 (18%), by 1.12 eV at most, and only a higher one for 25. It found one for 1 of the 2 that had none.", "In 14 random cases with no spin in the narrower cells, VASP's r²SCAN+rVV10 gave the saddles' heights over their two ends within 0.008 eV of this program's on average (1.0% of their mean size), and 0.04 eV at worst."], "search": "The learned potential PET-MAD relaxed 56 starts, and then 32 changes to the lowest. The starts brought the free molecule down onto the layer or into a hole in it, or took its poses from the clean face, so a lower form may lie behind a barrier. Another learned potential relaxed the lowest again. DFT relaxed 4 of the proposed structures.", "reaction": "SiCl4(g) → SiCl4*", "its_energy_eV": {"covered": {"rev-vdW-DF2": -0.46, "r²SCAN+rVV10": -0.47, "optB88-vdW": -0.64, "RPBE": 0.27, "range": "0.91 eV, 198% of their mean size (0.18 eV without RPBE)", "signs": "differ, but only by RPBE's"}, "clean": {"rev-vdW-DF2": -0.4, "r²SCAN+rVV10": -0.42, "optB88-vdW": -0.51, "RPBE": 0.22}}, "rise_from_the_clean_face_eV": {"rev-vdW-DF2": -0.06, "r²SCAN+rVV10": -0.05, "optB88-vdW": -0.13, "RPBE": 0.05, "range": "0.18 eV, of values near zero (0.08 eV without RPBE)", "signs": "differ, but only by RPBE's"}, "in_rev-vdW-DF2": {"bonded": "it lies clear of the slab", "bonded_on_the_clean_face": "no bond to the slab", "bonds_to_the_slab_Å": "none, and the nearest contact is 3.61 Å", "own_bonds_Å": {"Cl1–Si2": 2.04, "Si2–Cl3": 2.04, "Si2–Cl4": 2.04, "Si2–Cl5": 2.04}, "bader_charge_e": -0.03, "bader_charges_e": {"Cl1": -0.72, "Si2": 2.85, "Cl3": -0.72, "Cl4": -0.72, "Cl5": -0.72}, "work_function_eV": {"the_layer_alone": 3.42, "with_it": 3.56}, "wavenumbers_cm-1": "15 19 30 34 35 58 141 142 205 207 208 386 577 580 587", "to_the_nearest_spectators_Å": ["Cl3–H(l) 2.92", "Cl5–H(l) 3.40"], "structure_Å": "Cl1 0.00 0.00 6.23; Si2 0.92 -1.59 5.34; Cl3 0.89 -1.38 3.32; Cl4 -0.07 -3.30 5.87; Cl5 2.85 -1.69 6.00; H(l) -1.55 0.24 3.45; H(l) 5.16 -0.03 4.14"}, "notes": ["Some of the clean face's values are from a cell of another width."], "run_times": ["a search for a fragment's layers with the learned potential PET-MAD (279 atoms): 5,493 s on 16 vCPUs (AMD EPYC).", "anneals by molecular dynamics, and relaxations with a learned potential, and not DFT (198 atoms): 154 s on one shared H100.", "relaxations with a learned potential, and not DFT, 2 runs (198 to 203 atoms): 2 s each on one shared H100.", "rev-vdW-DF2 relaxation of a slab in our DFT code, 8 runs (198 to 203 atoms): 214 to 2,140 s each on 16 vCPUs (AMD EPYC, Intel Xeon).", "rev-vdW-DF2 single point on a slab in our DFT code, with a search for lower electronic states, 3 runs (198 atoms): 85 to 1,160 s each on 16 vCPUs (AMD EPYC).", "a search for a fragment's poses with the learned potential PET-MAD (149 atoms): 877 s on 16 vCPUs (Intel Xeon).", "a search for a fragment's poses among spectators with the learned potential PET-MAD (203 atoms): 1,033 s on 16 vCPUs (AMD EPYC).", "r²SCAN+rVV10 single point on a slab in our DFT code, with a search for lower electronic states (198 atoms): 479 s on 16 vCPUs (Intel Xeon).", "optB88-vdW single point on a slab in our DFT code, with a search for lower electronic states (198 atoms): 148 s on 16 vCPUs (AMD EPYC).", "RPBE single point on a slab in our DFT code, with a search for lower electronic states (198 atoms): 284 s on 16 vCPUs (Intel Xeon).", "rev-vdW-DF2 single point on a slab in our DFT code, with a search for lower electronic states (203 atoms): 459 s on 32 vCPUs (AMD EPYC).", "rev-vdW-DF2 force constants of an adsorbate by finite differences in our DFT code (203 atoms): 1,045 s on 16 vCPUs (AMD EPYC).", "r²SCAN+rVV10 single point on a slab in our DFT code, with a search for lower electronic states (203 atoms): 597 s on 32 vCPUs (Intel Xeon).", "optB88-vdW single point on a slab in our DFT code, with a search for lower electronic states (203 atoms): 90 s on 32 vCPUs (AMD EPYC).", "RPBE single point on a slab in our DFT code, with a search for lower electronic states (203 atoms): 63 s on 32 vCPUs (Intel Xeon)."]}